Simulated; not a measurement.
{"formula": "PdBiSb", "space_group": "F-43m", "property": "orbital make-up of the electronic states", "method": {"name": "r²SCAN+rVV10, with Löwdin's projections of the states", "program": "our DFT code", "known_error": "In our tests on 61 crystals, our DFT code and VASP agreed within 0.05 eV on a centre and 1 point on a share nine times in ten, but another choice of orbitals often changes a share by 10 to 60% of itself, and typically moves a centre by 0.1 eV, or by 0.3 for an early metal's d and 0.7 for a metal's p."}, "notes": ["Our DFT code projects the states on free atoms' orbitals, made orthogonal by Löwdin's method, and our own script averages over energy, so counts and shares are approximate.", "A shell's centre is the mean energy of the middle 80% of its filled states, over all its element's atoms, and its marks are the means around their 10% and 90% points. Its count includes its share of the bonds, so a formally empty shell has one too.", "Energies are from the Fermi level, and states are counted down to −12 eV, or −17 for Bi 6s, Bi 6p, Sb 5s and Sb 5p. A shell may have gaps between its marks, so its centre is a mean and needn't be a level. Weight in a distant band can pull a mark far out, and the centre too.", "Densities of states are of both spins, and are converged to about 5%, except beside narrow peaks and in dips. Those at the Fermi level are averaged over about 0.1 eV, so beside a steep edge they take in its tail.", "The rest of the states lies in shells that aren't named, such as most elements' outer s, or in no orbital, as between the atoms. Most metals' empty p shells aren't projected on, so their neighbours' counts and shares take in part of that weight.", "These states are calculated without spin–orbit coupling, which would split Bi 6p and Sb 5p."], "caution": "The crystal's structure or ground state is in some doubt; see the notes after the results.", "values": {"filled_shells": {"Pd 4d": {"electrons_per_atom": 9.3, "centre_eV": -3.57, "lower_mark_eV": -5.0, "upper_mark_eV": -2.1}, "Bi 6s": {"electrons_per_atom": 1.9, "centre_eV": -11.01, "lower_mark_eV": -12.7, "upper_mark_eV": -3.5}, "Bi 6p": {"electrons_per_atom": 2.9, "centre_eV": -3.69, "lower_mark_eV": -7.5, "upper_mark_eV": -1.0}, "Sb 5s": {"electrons_per_atom": 1.8, "centre_eV": -9.22, "lower_mark_eV": -11.4, "upper_mark_eV": -2.7}, "Sb 5p": {"electrons_per_atom": 3.3, "centre_eV": -3.34, "lower_mark_eV": -6.8, "upper_mark_eV": -0.8}}, "states_at_the_fermi_level_per_eV_per_atom": 0.27, "mean_states_per_eV_per_atom_in_ranges_from_the_fermi_level": {"−1.5 to 0 eV": 0.48, "−0.3 to 0 eV": 0.18, "0 to 0.3 eV": 0.34, "0 to 1.5 eV": 0.42}, "shares_at_the_fermi_level_percent": {"Bi 6p": 37, "Sb 5p": 23, "Pd 4d": 18, "Sb 5s": 12, "Bi 6s": 3, "the rest": 7}, "states_at_the_fermi_level_per_eV_per_atom_of_its_element": {"Pd 4d": 0.15, "Bi 6s": 0.025, "Bi 6p": 0.31, "Sb 5s": 0.098, "Sb 5p": 0.19}}, "structure": {"cell": {"a": 6.668}, "sites": [["Pd", "4a", 0, 0, 0], ["Bi", "4c", 0.25, 0.25, 0.25], ["Sb", "4d", 0.75, 0.75, 0.75]], "relaxed_in": "r²SCAN+rVV10", "starting_structure": "a calculated one from the Alexandria database"}, "ground_state": {"method": "r²SCAN+rVV10", "program": "our DFT code", "energy_above_hull_meV_per_atom": 57, "magnetic_order": "none"}, "notes_on_the_results": {"notes": ["Within 1.5 eV of the Fermi level the density of states, per eV and atom and averaged over about 0.1 eV, is highest (0.78) at −1.10 eV. Within 1.5 eV of the Fermi level it is lowest (0.17) at −0.20 eV.", "The remaining notes are on the crystal's structure and ground state.", "Another structure of this formula, one built by analogy with a form of PtBiSb, in space group P2_13, lies 39 meV per atom below the crystal."]}, "run_times": {"this_property": ["Our DFT code, r²SCAN+rVV10 single point with density of states (3 atoms, 9×9×9 k-mesh, 17×17×17 k-mesh for the density of states): 19 s on 4 vCPUs (AMD EPYC)."]}}